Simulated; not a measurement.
{"formula": "Co2GeO4", "space_group": "R-3m", "property": "orbital make-up of the electronic states", "method": {"name": "r²SCAN+U (U = 2.3 eV on Co), with Löwdin's projections of the states", "program": "our DFT code", "known_error": "In our tests on eleven compounds of Cr to Ni, VASP's U, which acts on other orbitals than our DFT code's, gave the d states 1 to 9 points more of the valence edge, in one made the lowest empty state another band's, and moved the d states' centre up by up to 0.4 eV and the anion's p down by up to 0.6 in the five where those were compared, while another choice of orbitals often changes a share by 10 to 60% of itself."}, "notes": ["Our DFT code projects the states on free atoms' orbitals, made orthogonal by Löwdin's method, and our own script averages over energy, so counts and shares are approximate.", "A shell's centre is the mean energy of the middle 80% of its filled states, over all its element's atoms, and its marks are the means around their 10% and 90% points. Its count includes its share of the bonds, so a formally empty shell has one too.", "What a shell has below the lowest energy that is counted, as in the 2s bands of N, O and F, is left out, so its count can be short.", "Energies are from the valence-band top, and states are counted down to −12 eV, or −17 for Ge 4s. A shell may have gaps between its marks, so its centre is a mean and needn't be a level. Weight in a distant band can pull a mark far out, and the centre too.", "The U lowers the filled states of the shell that it acts on and raises the empty ones, so these figures depend on its size.", "The shares of the highest filled and the lowest empty state are means over any states that are degenerate with them. Those within 0.3 eV can differ, since a flatter band nearby can outweigh that state.", "The remaining notes are on the crystal's structure and ground state.", "In our tests on oxides, the gap in r²SCAN with a U missed measured ones by 0.5 eV on average, and was about as often too wide as too narrow.", "r²SCAN+U can choose the wrong magnetic order, or give one to a crystal that really has none.", "With a U, an order of the d orbitals can distort a crystal far more than it really does."], "caution": "Some of these results are doubtful; see the notes after them.", "structure": {"cell": {"a": 5.897, "c": 14.423}, "sites": [["Co", "3a", 0, 0, 0], ["Co", "9d", 0.5, 0, 0.5], ["Ge", "6c", 0, 0, 0.3756], ["O", "6c", 0, 0, 0.2525], ["O", "18h", 0.1645, 0.8355, 0.5833]], "relaxed_in": "r²SCAN+U (U = 2.3 eV on Co)", "starting_structure": "a calculated one from the Materials Project"}, "values": {"filled_shells": {"Co 3d": {"electrons_per_atom": 7.2, "centre_eV": -2.75, "lower_mark_eV": -5.6, "upper_mark_eV": -0.5}, "Ge 4s": {"electrons_per_atom": 0.6, "centre_eV": -8.44, "lower_mark_eV": -9.0, "upper_mark_eV": -4.9}, "Ge 4p": {"electrons_per_atom": 1.0, "centre_eV": -5.39, "lower_mark_eV": -6.7, "upper_mark_eV": -2.2}, "O 2p": {"electrons_per_atom": 5.2, "centre_eV": -3.81, "lower_mark_eV": -6.8, "upper_mark_eV": -1.1}}, "shares_within_0.3_eV_of_the_valence_band_top_percent": {"Co 3d": 72, "O 2p": 27, "the rest": 1}, "shares_within_0.3_eV_of_the_conduction_band_bottom_percent": {"Co 3d": 19, "Ge 4s": 19, "O 2p": 8, "Ge 4p": 1, "the rest": 52}, "shares_of_the_highest_filled_state_percent": {"Co 3d": 79, "O 2p": 21}, "shares_of_the_lowest_empty_state_percent": {"Ge 4s": 21, "Co 3d": 12, "O 2p": 5, "the rest": 62}}, "ground_state": {"method": "r²SCAN+U", "program": "our DFT code", "energy_above_hull_meV_per_atom": 0, "magnetic_order": "antiferromagnetic"}, "notes_on_the_results": {"notes": ["The rest of the states lies in shells that aren't named, such as most elements' outer s, or in no orbital, as between the atoms. At the conduction-band bottom it is so large that the named shells are a poor description. Most metals' empty p shells aren't projected on, so their neighbours' counts and shares take in part of that weight.", "The remaining notes are on the crystal's structure and ground state.", "The crystal's structure is within 0.1 Å of space group Fd-3m.", "The crystal's relaxation began in space group Fd-3m with 14 atoms in the primitive cell, and didn't keep that symmetry.", "The electrons with a U may settle in several states, and this is the lowest that a search found in this cell."]}, "run_times": {"this_property": ["Our DFT code, r²SCAN+U single point with density of states (28 atoms, 5×5×5 k-mesh, 12×12×12 k-mesh for the density of states, spin-polarised): 9.3 min on 16 vCPUs (AMD EPYC)."]}}